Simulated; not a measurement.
{"formula": "CaFeRuSi2", "space_group": "I-4m2", "property": "Bader charges", "method": {"name": "r²SCAN, with Bader's analysis of the density", "program": "our DFT code", "known_error": "In our tests on over 100 crystals, our DFT code's and VASP's mean charges of an element differed by 0.01 e in the median, and by about 0.3 e at most, in perchlorates, where our DFT code's match a calculation with all the electrons."}, "notes": ["A Bader charge is not an oxidation state: in a salt it's usually smaller, and in an alloy it also counts how the atoms share the space.", "Our own script averages the atoms' charges, and gives any maximum of the density on a bond between two like atoms of a non-metal or metalloid to those atoms.", "Electrons between the atoms, as in an electride, count as an atom's unless the density has a maximum there.", "The remaining notes are on the crystal's structure and ground state.", "r²SCAN puts the magnetic metals Cr, Fe and Co too low in energy beside many of their compounds, so one that has been made can seem unstable, most of all where that element is among its competing phases.", "r²SCAN can give a metal moments that are too large, or that the real one lacks, and can choose the wrong order."], "structure": {"cell": {"a": 3.957, "c": 10.382}, "sites": [["Ca", "2a", 0, 0, 0], ["Fe", "2c", 0, 0.5, 0.25], ["Ru", "2d", 0, 0.5, 0.75], ["Si", "4e", 0, 0, 0.3777]], "relaxed_in": "r²SCAN", "starting_structure": "a calculated one from the Alexandria database"}, "values": {"mean_charges_e": {"Ca": 1.38, "Fe": 0.13, "Ru": -1.0, "Si": -0.26}, "mean_basin_volumes_Å3": {"Ca": 12.6, "Fe": 13.4, "Ru": 20.3, "Si": 17.5}}, "ground_state": {"method": "r²SCAN", "program": "our DFT code", "energy_above_hull_meV_per_atom": 26, "magnetic_order": "ferromagnetic"}, "run_times": {"this_property": ["Our DFT code, r²SCAN single point with Bader charges (5 atoms, 2,304 k-points, spin-polarised): 1.7 min on 4 vCPUs (AMD EPYC)."]}}